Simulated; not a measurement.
{"formula": "BaAg2VSeS3", "space_group": "P1", "property": "lattice thermal conductivity", "of": {"temperature_K": 300}, "method": {"name": "the phonons' Boltzmann equation with three-phonon, four-phonon and isotope scattering but none by electrons or spins, and wave-like tunnelling between branches, on forces from r²SCAN", "program": "The DFT code, phono3py 4.13 and FourPhonon 1.3, with our own scripts for the force constants", "known_error": "In our tests near 300 K, some in PBEsol, crystals that were too anharmonic for this method or had imaginary modes came out at 0.3 to 4 times the measured value."}, "notes": ["Se and S are ordered here on sites with like surroundings, over which a real sample may mix them at random. The conductivity is the ordered model's. Scattering by disorder is left out, so the disordered alloy's may be several times lower, above all where it mixes unlike masses.", "An element's sites are numbered in the order in which the structure lists them.", "The supercells' electrons are smeared by 0.2 eV, which weakens any anomaly that comes from the Fermi surface.", "Wavevectors q are in the reciprocal axes of the conventional cell.", "The remaining notes are on the crystal's structure and ground state.", "r²SCAN can give a metal moments that are too large, or that the real one lacks, and can choose the wrong order."], "caution": "Some of these results are doubtful; see the notes after them.", "structure": {"cell": {"a": 6.303, "b": 6.368, "c": 6.4, "alpha": 116.87, "beta": 111.34, "gamma": 99.94}, "sites": [["Ag", "1a", 0, 0, 0], ["Ag", "1a", 0.3729, 0.386, 0.0416], ["Ba", "1a", 0.687, 0.2033, 0.5313], ["V", "1a", 0.2071, 0.7319, 0.5695], ["Se", "1a", 0.8538, 0.3651, 0.1653], ["S", "1a", 0.1704, 0.0598, 0.5462], ["S", "1a", 0.2264, 0.7235, 0.9189], ["S", "1a", 0.5385, 0.681, 0.5382]], "relaxed_in": "r²SCAN", "starting_structure": "a calculated one from the Open Quantum Materials Database"}, "values": {"conductivity_W_per_m_K": null}, "ground_state": {"method": "r²SCAN", "program": "dft", "energy_above_hull_meV_per_atom": 60, "magnetic_order": "ferromagnetic", "kind_of_order_is_decided_in_this_method": false}, "notes_on_the_results": {"notes": ["The conductivity isn't settled, since at 300 K the calculated widths of its phonons are on average 11.6% of their frequencies, and we trust this perturbation theory only up to 8%. Without four-phonon scattering, whose calculated rates are unsure once they are so high, the mean width would be 6.0%. The fitted force constants give no imaginary phonon.", "The solution itself came to 0.35 W/(m K), as a mean over directions. That and the figures below may be far off, and count as no values. In our tests, crystals that were too anharmonic mostly came out at 0.4 to 0.9 times their measured conductivities, but CuI at 4 times. The force constants were fitted to the forces in 296 randomly displaced supercells, without the long-range forces of Born charges, which need a gap.", "By direction, the solution came to 0.35 W/(m K) along a, 0.35 along b and 0.36 along c, and its principal values are 0.29, 0.34 and 0.42. The lowest lies 27° from the normal to b and c.", "The forces are those of the ferromagnetic state that was calculated, at 0 K. Heat that the spins carry is left out, and so is their scattering of phonons. That scattering would lower the lattice's part, above all where the spins are disordered. In r²SCAN the crystal has no gap, or one of under 0.1 eV. Heat that electrons carry, which is most of a good metal's, is left out, and so is their scattering of phonons. In our test, InAs, InSb and black phosphorus, whose calculated gaps are under 0.1 eV, came within 13% of their measured conductivities. Cu, TiC and θ-TaN came within 15% of the lattice's part in published calculations that have that scattering, but W was 4 times as high. Al was about 2 to 3.5 times as high as published even without it. TiN, HfN, TaC and NbC, which were checked for their high values, were 4 to 9 times as high as published lattice parts.", "The heat capacity is 1.59 MJ/(m³ K). In displacements as large as classical thermal motion's, the cubic forces are 23% of the harmonic ones. The strongest bonds set that figure, which says little of a loosely held atom. Over all the modes, most of which carry little heat, the phonons' widths are on average 11.6% of their frequencies, and would be 6.0% without four-phonon scattering. Four-phonon collisions make 31% of the scattering of those that carry the heat.", "Half of the heat is carried by phonons below 37 cm⁻¹, and nine tenths below 237, in a spectrum that reaches 449 and whose widest gap runs from 271 to 340. Half is carried by free paths of over 1.6 nm, in modes that hold 1.9% of the heat capacity. Half is carried by phonons that are faster than 1.2 km/s, and half by those that live longer than 1.5 ps. These medians follow whichever modes still carry the heat, so more scattering can raise them.", "By frequency, in steps of 50 cm⁻¹ from zero, the shares of the heat are 60, 20, 6, 2, 3, 2, 1 and 3%, with 3% above 400. By branch, counted from the lowest at each wavevector, the first 6 carry 14, 32, 8, 7, 3 and 4%, and the other 18 together 31%.", "These are the 8 modes with the largest shares of the heat on this mesh of 1,331 wavevectors, each with its number of equivalent wavevectors, its frequency, speed and lifetime, and their joint share: branch 2 at q = (1/11, 0, −1/11), ×2, 12 cm⁻¹, 1.8 km/s, 29 ps, 3.0%; branch 2 at q = (1/11, 0, 0), ×2, 10 cm⁻¹, 1.8 km/s, 22 ps, 2.1%; branch 2 at q = (0, 1/11, −1/11), ×2, 10 cm⁻¹, 1.9 km/s, 20 ps, 2.0%; branch 2 at q = (0, 1/11, 0), ×2, 12 cm⁻¹, 1.9 km/s, 16 ps, 1.8%; branch 1 at q = (0, 1/11, −1/11), ×2, 10 cm⁻¹, 1.7 km/s, 20 ps, 1.7%; branch 1 at q = (0, 1/11, 0), ×2, 10 cm⁻¹, 1.8 km/s, 17 ps, 1.6%; branch 2 at q = (0, 0, 1/11), ×2, 10 cm⁻¹, 1.6 km/s, 17 ps, 1.3%; branch 2 at q = (1/11, 1/11, −1/11), ×2, 13 cm⁻¹, 1.6 km/s, 18 ps, 1.3%. The modes nearest Γ also stand for the longer waves that the mesh misses, so their shares, and those of the lowest frequencies, depend on the mesh. The four-phonon rates are sampled at random, so the lifetime and share of a mode that is scattered mostly that way can be far off.", "It would be 43% higher without four-phonon scattering, the same with one isotope of each element, and the same by relaxation times, which treat every collision as resisting the flow. Tunnelling between modes gives 45% of it, or 0.16 W/(m K), which is left out of the shares of the heat above. Our own correction for the longest sound waves, which phono3py's mesh samples poorly, gives 6% of the conductivity. In grains of 100 nm, whose walls scatter every phonon, it is 0.33 W/(m K), or 94% as much. That includes 0.16 W/(m K) of tunnelling, which was calculated again with the walls' scattering added to the modes' widths. Of the heat in those grains, tunnelling aside, half is carried below 42 cm⁻¹ and nine tenths below 242, and the lowest three branches carry 50%. With tunnelling, the conductivity within such a grain is 0.33 W/(m K) along a, 0.33 along b and 0.35 along c. Tunnelling isn't calculated again for the mean values without four-phonon scattering and with one isotope of each element, but is held at 0.16 W/(m K).", "By the fitted force constants, the lowest optical mode at Γ is 32 cm⁻¹, with 72% of its kinetic energy on Ag (60% on Ag1 and 11% on Ag2) and 15% on Ba; and the lowest mode of the waves that double the cell, at q = (1/2, 1/2, 1/2), is 23 cm⁻¹, with 90% of its kinetic energy on Ag (74% on Ag1 and 16% on Ag2). Under 40 cm⁻¹ the fit can be off by tens of cm⁻¹, and can hide a weak instability. A mode can be low because its atoms are heavy, so these shares needn't show which atom is held most loosely.", "At 300 K its phonons are strongly damped. Heat then also shifts their frequencies, which is left out, and can change the value by a third or more.", "A separate calculation of its harmonic spectrum, by frozen waves, found no imaginary mode at its own wavevectors.", "The remaining notes are on the crystal's structure and ground state.", "The magnetic order is undecided, since the lowest states are too close to rank with confidence.", "The ground state's bands, in r²SCAN, touch or overlap only slightly, and that functional can close a real gap."]}, "run_times": {"this_property": ["Drawing of randomly displaced supercells: 2 s on 4 vCPUs (AMD EPYC).", "r²SCAN single point, 300 runs (spin-polarised): from 21 s (24 atoms, 32 k-points) to 3.0 min (40 atoms, 72 k-points) on 16 vCPUs, summing to 3.9 h.", "phono3py and FourPhonon, phonon Boltzmann transport with three-phonon scattering and randomly sampled four-phonon processes, after a fit of force constants to given forces (8 atoms, 1,331 three-phonon q-points): 13 min on 16 vCPUs (AMD EPYC).", "Together these used 66 vCPU-hours."]}}